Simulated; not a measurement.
{"material": "amorphous SiO₂/largely crystalline HfO₂ with an oxide layer of 75% W and 25% Nb", "family": "dipole layers between amorphous silica and largely crystalline hafnia", "design": {"dopant": "W", "codopant": "Nb", "share": 25}, "added_cations_1e14_per_cm2": {"Nb": 1.81, "W": 5.44}, "method": "Learned potentials made this structure. NEP89 quenched the two films, and PET-MAD relaxed them, and then, with every mass set to 25 u, melted the middle of the stack at 5000 K, held it at 3200 K for 4.5 ps, cooled it to 1400 K in 9 ps and then to 100 K, and relaxed it. r²SCAN at 500 eV (PAW, Γ point, dipole correction) then relaxed it for up to 12 steps, towards 0.12 eV/Å. Atoms tagged 0 stayed where the potentials put them, and those tagged 2 moved as one body. The undoped stacks' and crystalline oxides' values were calculated beforehand in the DFT code, with the same PAW files. A threshold shift is the vacuum step of a blank, which is the same stack with a layer of HfO₂, less this stack's.", "check_against_measurements": "This method missed its check: for six elements, differences between mean shifts were 0.32 V off, where 0.25 was allowed and predicting no change gives 0.44. That supports a large change's direction, and not its size. The other quantities are unchecked. No measured shift was compared for Nb. No measured shift was compared for W.", "limits": "There is no silicon channel, gate metal or fixed charge, and the layer was put at the interface by hand. The potentials have no explicit long-range electrostatics. PET-MAD's energies favour large dipoles more than r²SCAN's do, so it probably exaggerates differences between layers. The slab's free faces can set its gap. The melt's height is fixed by an assumed volume for each oxide, which the added thickness mostly repeats.", "note": "This is one small glass. Its step scatters from glass to glass by 0.6 to 1.2 V, depending on the layer, so only the mean of many is a prediction. A state's shares are as the DFT code divides it among the atoms, and another division would give other shares.", "zero_of_the_shifts": "The blank only adds HfO₂ to HfO₂, which should shift nothing, yet its vacuum step lies 0.26 ± 0.05 V from that of the stack with no layer, for an unknown cause. So the zero of these shifts is unsure by about that much, and those from the blank were mostly more negative than the measured ones. This layer's mean shift is negative from the blank and positive from the stack with no layer, so the calculation doesn't show which way it moves a threshold.", "threshold_shift_of_all_cells_V": {"mean": -0.154, "standard_error": 0.077, "cells": 127, "mean_from_the_stack_with_no_layer": 0.11}, "r2SCAN": {"vacuum_step_hafnia_less_silica_eV": -1.261, "slab_gap_eV": 2.712, "highest_filled_state_shares": {"O": 0.95, "Si": 0.0, "Hf": 0.05, "Nb": 0.0, "W": 0.0}, "lowest_empty_state_shares": {"O": 0.34, "Si": 0.0, "Hf": 0.03, "Nb": 0.48, "W": 0.15}, "threshold_shift_V": 0.464, "largest_force_left_eV_per_angstrom": 0.101, "dopants": {"Nb": {"effective_coordination_number": 4.94, "oxygen_bond_angstrom": 1.932, "share_of_its_oxygens_on_Si": 0.09, "share_of_its_oxygens_on_Hf": 0.36}, "W": {"effective_coordination_number": 4.49, "oxygen_bond_angstrom": 1.827, "share_of_its_oxygens_on_Si": 0.18, "share_of_its_oxygens_on_Hf": 0.5}}, "Si_O_Si_bridges": 43, "oxygens_on_one_Si": 10, "O_O_bonds": 0}, "structure_from_the_learned_potentials": {"cell_angstrom": [10.5, 10.5, 30.0], "elements": "O Si O O Si O O O Si O O O Si Si O O Si O O Si Si Si O O O O O O O Si Si O O Si O Si Si O Si O O O O O O O Si O O Si O Si O Si O Si O O O Si O O O Si O O Si Si O O O O O O Hf O O Hf O Hf O Hf O O Hf O O O O O O Hf O O Hf Hf O O Hf O Hf O O O O O O Hf Hf Hf O Hf O Hf Hf O Hf O O O O Hf O O O Hf Hf O O Hf O O O Hf O O Hf O O O Hf O O O O O O O Nb O W O O W O O O O W W W O O O O W O O O O Nb O O O O", "tags": "1110100111100111100000000110110111001101000010001111101001101001000010112221222212112121221121211111221121111122211211221122122112221211122212211111111111111111111111111111111", "positions_angstrom": [[3.714, 1.208, 17.45], [1.466, 2.426, 13.159], [5.982, 6.179, 8.943], [5.727, 4.44, 7.13], [2.88, 8.28, 10.695], [9.86, 3.636, 5.73], [4.069, 10.345, 7.469], [7.627, 7.875, 10.327], [9.761, 1.172, 15.208], [6.75, 3.725, 9.376], [6.749, 3.802, 13.126], [3.89, 1.062, 5.126], [5.192, 7.603, 5.914], [6.063, 0.975, 10.857], [0.907, 5.121, 10.172], [3.231, 5.716, 8.917], [1.656, 6.131, 9.117], [2.062, 2.992, 5.479], [9.553, 6.292, 5.888], [6.739, 4.906, 8.288], [4.602, 10.347, 5.924], [10.162, 10.208, 6.356], [0.714, 2.523, 7.667], [4.682, 3.587, 5.042], [3.867, 2.398, 7.385], [7.621, 8.127, 15.075], [2.004, 1.292, 12.14], [0.279, 1.008, 5.559], [9.016, 2.446, 9.0], [8.499, 8.662, 9.168], [3.622, 2.554, 5.765], [1.649, 7.525, 9.953], [4.972, 1.793, 11.734], [7.891, 9.136, 11.369], [6.201, 0.14, 6.091], [4.479, 6.776, 8.758], [8.934, 8.705, 14.351], [0.593, 1.26, 10.044], [4.22, 1.172, 8.411], [3.098, 1.452, 9.551], [7.399, 4.626, 5.154], [4.439, 8.884, 5.216], [8.222, 4.952, 7.601], [5.248, 6.187, 5.12], [5.583, 0.986, 9.286], [1.017, 6.368, 7.596], [5.783, 4.693, 5.538], [9.318, 7.638, 8.224], [9.564, 10.084, 14.889], [0.678, 5.077, 11.815], [2.441, 9.796, 10.657], [2.043, 0.84, 10.603], [0.369, 1.825, 14.228], [8.778, 4.847, 6.055], [8.598, 8.86, 12.786], [7.301, 9.563, 6.594], [8.658, 9.953, 5.815], [1.875, 5.784, 12.667], [6.507, 10.013, 11.463], [10.303, 7.266, 6.98], [7.47, 1.759, 10.97], [10.142, 0.188, 7.91], [4.367, 7.405, 7.285], [7.988, 2.992, 10.106], [7.586, 9.566, 8.196], [0.325, 8.695, 6.326], [10.347, 1.604, 8.678], [0.586, 2.57, 6.051], [8.544, 4.111, 11.121], [6.732, 8.081, 6.192], [9.048, 9.728, 10.317], [4.239, 7.939, 9.866], [8.829, 9.473, 22.943], [5.329, 6.75, 23.143], [1.83, 8.224, 24.528], [8.019, 2.501, 20.097], [3.571, 1.828, 24.952], [0.076, 0.388, 23.422], [5.322, 4.22, 22.946], [0.076, 5.636, 23.429], [0.125, 5.494, 21.311], [5.332, 8.223, 24.533], [8.636, 5.148, 14.604], [4.564, 7.746, 14.364], [7.077, 0.386, 23.429], [1.499, 5.454, 19.08], [7.075, 1.826, 24.957], [7.09, 6.371, 12.445], [0.079, 9.519, 24.895], [1.827, 6.749, 23.14], [3.122, 4.244, 16.821], [9.097, 4.045, 20.84], [1.826, 1.5, 23.136], [1.336, 9.97, 16.87], [8.823, 2.972, 24.533], [10.462, 6.904, 19.631], [5.349, 10.305, 19.313], [1.813, 0.662, 19.321], [5.85, 8.122, 15.883], [3.588, 5.33, 21.32], [1.824, 2.972, 24.53], [7.082, 9.519, 24.906], [5.524, 5.918, 15.978], [5.571, 2.201, 20.316], [3.579, 7.08, 24.952], [6.286, 7.69, 17.816], [3.368, 0.267, 21.298], [5.165, 4.238, 20.807], [0.128, 0.343, 18.337], [1.796, 4.267, 20.752], [0.076, 1.825, 24.953], [3.577, 5.637, 23.427], [8.828, 6.75, 23.142], [4.75, 3.067, 13.198], [1.692, 9.539, 20.829], [8.826, 1.503, 23.14], [7.203, 6.395, 19.186], [0.217, 8.059, 21.297], [3.581, 9.522, 24.904], [0.08, 7.077, 24.957], [5.333, 1.83, 14.565], [9.079, 9.413, 20.852], [5.334, 9.47, 22.947], [5.327, 1.499, 23.143], [0.272, 3.034, 20.48], [8.83, 8.223, 24.53], [7.076, 5.635, 23.431], [0.022, 0.229, 21.316], [2.853, 8.342, 19.777], [3.576, 0.386, 23.426], [7.067, 4.268, 24.907], [1.833, 9.471, 22.943], [3.143, 0.09, 14.813], [5.323, 2.974, 24.532], [6.863, 1.468, 17.846], [7.056, 5.053, 21.08], [3.778, 1.234, 19.626], [8.818, 4.222, 22.949], [7.081, 7.076, 24.958], [1.824, 4.221, 22.946], [4.685, 8.324, 19.068], [0.069, 4.268, 24.903], [3.572, 4.271, 24.904], [7.282, 0.054, 21.206], [0.161, 9.039, 19.165], [10.021, 7.516, 14.794], [0.655, 3.527, 12.281], [0.379, 4.863, 16.193], [6.551, 1.464, 15.892], [5.649, 4.818, 18.795], [3.043, 10.33, 16.49], [8.216, 1.772, 15.064], [2.826, 3.042, 13.766], [8.059, 5.016, 12.719], [10.1, 1.421, 16.761], [8.668, 0.137, 19.139], [3.168, 7.872, 12.243], [8.336, 6.15, 17.109], [4.845, 4.753, 17.103], [9.579, 6.048, 15.874], [3.312, 6.601, 13.631], [9.823, 5.782, 12.356], [5.695, 7.176, 20.239], [2.446, 6.482, 15.266], [6.194, 10.184, 15.92], [7.019, 1.08, 19.637], [3.69, 6.476, 17.846], [5.71, 3.312, 16.554], [8.509, 7.725, 19.864], [3.35, 3.18, 19.992], [1.997, 5.956, 17.201], [9.047, 5.329, 19.335], [0.447, 7.038, 17.411], [4.379, 5.218, 13.339], [4.073, 8.891, 16.962]]}, "structure_after_r2SCAN": {"cell_angstrom": [10.5, 10.5, 30.0], "elements": "O Si O O Si O O O Si O O O Si Si O O Si O O Si Si Si O O O O O O O Si Si O O Si O Si Si O Si O O O O O O O Si O O Si O Si O Si O Si O O O Si O O O Si O O Si Si O O O O O O Hf O O Hf O Hf O Hf O O Hf O O O O O O Hf O O Hf Hf O O Hf O Hf O O O O O O Hf Hf Hf O Hf O Hf Hf O Hf O O O O Hf O O O Hf Hf O O Hf O O O Hf O O Hf O O O Hf O O O O O O O Nb O W O O W O O O O W W W O O O O W O O O O Nb O O O O", "tags": "1110100111100111100000000110110111001101000010001111101001101001000010112221222212112121221121211111221121111122211211221122122112221211122212211111111111111111111111111111111", "positions_angstrom": [[4.204, 1.147, 17.217], [1.634, 2.385, 13.118], [5.988, 6.188, 8.944], [5.727, 4.44, 7.13], [2.83, 8.274, 10.658], [9.86, 3.636, 5.73], [4.069, 10.345, 7.469], [7.677, 7.896, 10.347], [9.98, 1.123, 15.171], [6.75, 3.738, 9.389], [6.955, 3.776, 13.038], [3.89, 1.062, 5.126], [5.192, 7.603, 5.914], [6.13, 0.971, 10.819], [0.98, 4.979, 10.08], [3.262, 5.69, 8.884], [1.68, 6.065, 9.083], [2.062, 2.992, 5.479], [9.553, 6.292, 5.888], [6.739, 4.906, 8.288], [4.602, 10.347, 5.924], [10.162, 10.208, 6.356], [0.714, 2.523, 7.667], [4.682, 3.587, 5.042], [3.867, 2.398, 7.385], [7.948, 7.998, 15.016], [2.088, 1.206, 12.114], [0.279, 1.008, 5.559], [8.989, 2.424, 8.92], [8.514, 8.671, 9.157], [3.622, 2.554, 5.765], [1.636, 7.413, 9.988], [5.035, 1.779, 11.691], [7.985, 9.166, 11.362], [6.201, 0.14, 6.091], [4.479, 6.776, 8.758], [9.207, 8.665, 14.277], [0.591, 1.317, 10.056], [4.22, 1.172, 8.411], [3.114, 1.444, 9.554], [7.399, 4.626, 5.154], [4.439, 8.884, 5.216], [8.222, 4.952, 7.601], [5.248, 6.187, 5.12], [5.605, 0.979, 9.263], [1.017, 6.368, 7.596], [5.783, 4.693, 5.538], [9.318, 7.638, 8.224], [9.811, 10.025, 14.88], [0.85, 5.004, 11.729], [2.306, 9.753, 10.491], [2.034, 0.822, 10.566], [0.596, 1.78, 14.221], [8.778, 4.847, 6.055], [8.758, 8.914, 12.749], [7.301, 9.563, 6.594], [8.658, 9.953, 5.815], [2.113, 5.713, 12.463], [6.597, 10.034, 11.466], [10.303, 7.266, 6.98], [7.522, 1.778, 10.939], [10.142, 0.188, 7.91], [4.367, 7.405, 7.285], [8.022, 3.006, 10.057], [7.586, 9.566, 8.196], [0.325, 8.695, 6.326], [10.347, 1.604, 8.678], [0.586, 2.57, 6.051], [8.675, 4.123, 11.013], [6.732, 8.081, 6.192], [9.102, 9.748, 10.273], [4.208, 7.934, 9.86], [9.283, 9.383, 22.738], [5.784, 6.661, 22.937], [2.284, 8.135, 24.323], [8.464, 2.423, 19.89], [4.026, 1.739, 24.746], [0.53, 0.298, 23.216], [5.777, 4.131, 22.74], [0.53, 5.547, 23.224], [0.582, 5.41, 21.109], [5.786, 8.134, 24.327], [8.918, 5.053, 14.517], [4.852, 7.68, 14.136], [7.532, 0.297, 23.224], [1.916, 5.352, 18.877], [7.53, 1.736, 24.752], [7.31, 6.368, 12.461], [0.534, 9.43, 24.69], [2.282, 6.66, 22.935], [3.515, 4.189, 16.599], [9.539, 3.961, 20.63], [2.28, 1.411, 22.931], [1.696, 10.059, 16.649], [9.278, 2.883, 24.328], [10.889, 6.836, 19.436], [5.785, 10.225, 19.128], [2.302, 0.571, 19.109], [6.122, 8.03, 15.685], [4.041, 5.239, 21.11], [2.278, 2.882, 24.324], [7.537, 9.43, 24.7], [5.891, 5.819, 15.72], [6.019, 2.117, 20.135], [4.033, 6.99, 24.746], [6.595, 7.565, 17.608], [3.822, 0.195, 21.089], [5.614, 4.134, 20.611], [0.55, 0.313, 18.209], [2.241, 4.178, 20.563], [0.53, 1.736, 24.748], [4.032, 5.547, 23.222], [9.283, 6.661, 22.936], [4.922, 3.092, 13.112], [2.155, 9.458, 20.625], [9.28, 1.414, 22.934], [7.629, 6.351, 19.009], [0.642, 7.988, 21.099], [4.036, 9.433, 24.698], [0.535, 6.988, 24.751], [5.541, 1.898, 14.508], [9.519, 9.326, 20.669], [5.789, 9.381, 22.742], [5.782, 1.41, 22.938], [0.716, 2.958, 20.242], [9.285, 8.134, 24.324], [7.531, 5.546, 23.225], [0.468, 0.154, 21.089], [3.28, 8.204, 19.618], [4.031, 0.297, 23.221], [7.521, 4.179, 24.701], [2.288, 9.382, 22.737], [3.558, -0.01, 14.599], [5.778, 2.885, 24.326], [7.236, 1.35, 17.674], [7.49, 4.992, 20.883], [4.228, 1.165, 19.415], [9.272, 4.133, 22.743], [7.535, 6.987, 24.752], [2.278, 4.132, 22.741], [5.121, 8.275, 18.919], [0.523, 4.179, 24.697], [4.027, 4.182, 24.698], [7.712, -0.027, 21.03], [0.622, 8.991, 18.972], [10.342, 7.484, 14.626], [0.786, 3.477, 12.267], [0.71, 4.82, 16.032], [6.791, 1.39, 15.751], [6.033, 4.839, 18.643], [3.434, 10.294, 16.281], [8.452, 1.718, 14.93], [3.007, 3.008, 13.676], [8.261, 4.987, 12.655], [10.311, 1.396, 16.718], [9.078, 0.045, 18.966], [3.141, 7.986, 12.229], [8.738, 6.149, 16.993], [5.224, 4.735, 16.936], [9.909, 6.006, 15.703], [3.528, 6.592, 13.444], [10.018, 5.754, 12.268], [6.223, 7.249, 20.103], [2.72, 6.441, 15.071], [6.464, 10.096, 15.669], [7.462, 0.987, 19.456], [4.065, 6.387, 17.635], [6.105, 3.266, 16.501], [8.974, 7.686, 19.601], [3.789, 3.104, 19.772], [2.356, 5.855, 17.032], [9.481, 5.263, 19.157], [0.859, 6.992, 17.229], [4.591, 5.209, 13.084], [4.388, 8.818, 16.8]]}, "run_times": ["melt and quench of 2 cells with the learned potential PET-MAD, 64 runs (175 atoms): 2,221 to 6,387 s each on 4 vCPUs (AMD EPYC, Intel Xeon).", "r²SCAN relaxation, 128 runs (175 atoms): 112 to 1,471 s each on 16 vCPUs (AMD EPYC, Intel Xeon).", "HSE06 single point, 4 runs (175 atoms): 628 to 1,194 s each on 16 vCPUs (AMD EPYC, Intel Xeon)."]}